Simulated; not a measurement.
{"series": "ZrO2 with 2 Y on cation sites and 2 X on anion sites, in a cell of 32 formula units, stress-free", "what_changes": "the element X", "about": "These values are gathered from the members' own records, and the series may have further members that aren't given here. A pair of members is compared in the methods that have both. The methods disagree on it if two put it in opposite orders, each by more than any stated margin, and it's otherwise too close to tell if one is within that margin. Signs are counted likewise. A percentage is null where the mean size is within the margin. Agreement between methods doesn't show that they're right.", "quantities": [{"quantity": "the monoclinic (P2₁/c) phase's energy over the polar phase's, in meV per formula unit", "methods_and_checks": ["DFT, from structures that the learned potential PET-MAD proposed. Each semilocal functional has its own relaxations, and any other method is a single point on those of r²SCAN+rVV10. The nearest checks against measurements follow, for r²SCAN+rVV10. The tetragonal phase's energy over the monoclinic's at 0 K, against the heats of that change in hot HfO2 and ZrO2: 28% too high on 2 values (mark 30%); the change is 98% off. This missed our marks. Whether the dopants with which one lab found a high remanent polarisation (Y, La, Sr, Ba, Nd, Sm and Er) favour polar over monoclinic HfO2, at 6.25%, more than those with a low one (Al, Ga, In, Mg, Co and Ni): 42 of 42 pairs go the right way. This met our marks. The order within either group wasn't tested. Which way HfO2's phases move with more Y, Sr, Ba, Mg or Ce, against experiment: 5 of 6 go the right way. This met our marks. The wrong one is Mg's."], "members": [{"member": "F", "r²SCAN+rVV10": -25.8, "r²SCAN": -42.1, "PBEsol": -44.7, "LDA": -31.4, "HSE06": -55.9}, {"member": "Cl", "r²SCAN+rVV10": -42.1, "r²SCAN": -53.4, "PBEsol": -56.1, "LDA": -46.3, "HSE06": -62.4}, {"member": "H", "r²SCAN+rVV10": -27.3, "r²SCAN": -43.7, "PBEsol": -45.6, "LDA": -32.5, "HSE06": -57.3}], "agreement": {"margin": 2.0, "all methods": {"on_each_member's_sign": {"agree": 3, "disagree": 0}, "on_each_pair's_order": {"agree": 2, "disagree": 0, "too_close_to_tell": 1}}, "r²SCAN against r²SCAN+rVV10": {"on_each_member's_sign": {"agree": 3, "disagree": 0}, "on_each_pair's_order": {"agree": 2, "disagree": 0, "too_close_to_tell": 1}, "mean_difference": -14.7, "mean_absolute_difference_as_percent_of_the_mean_size": 46.2, "mean_absolute_difference_in_changes_between_members_as_percent_of_their_mean_size": 31.3}, "PBEsol against r²SCAN+rVV10": {"on_each_member's_sign": {"agree": 3, "disagree": 0}, "on_each_pair's_order": {"agree": 2, "disagree": 0, "too_close_to_tell": 1}, "mean_difference": -17.1, "mean_absolute_difference_as_percent_of_the_mean_size": 53.8, "mean_absolute_difference_in_changes_between_members_as_percent_of_their_mean_size": 30.1}, "LDA against r²SCAN+rVV10": {"on_each_member's_sign": {"agree": 3, "disagree": 0}, "on_each_pair's_order": {"agree": 2, "disagree": 0, "too_close_to_tell": 1}, "mean_difference": -5.0, "mean_absolute_difference_as_percent_of_the_mean_size": 15.8, "mean_absolute_difference_in_changes_between_members_as_percent_of_their_mean_size": 8.6}, "HSE06 against r²SCAN+rVV10": {"on_each_member's_sign": {"agree": 3, "disagree": 0}, "on_each_pair's_order": {"agree": 2, "disagree": 0, "too_close_to_tell": 1}, "mean_difference": -26.8, "mean_absolute_difference_as_percent_of_the_mean_size": 84.5, "mean_absolute_difference_in_changes_between_members_as_percent_of_their_mean_size": 60.1}}}, {"quantity": "the tetragonal (P4₂/nmc) phase's energy over the polar phase's, in meV per formula unit", "methods_and_checks": ["DFT, from structures that the learned potential PET-MAD proposed. Each semilocal functional has its own relaxations, and any other method is a single point on those of r²SCAN+rVV10. The nearest checks against measurements follow, for r²SCAN+rVV10. The tetragonal phase's energy over the monoclinic's at 0 K, against the heats of that change in hot HfO2 and ZrO2: 28% too high on 2 values (mark 30%); the change is 98% off. This missed our marks. Whether the dopants with which one lab found a high remanent polarisation (Y, La, Sr, Ba, Nd, Sm and Er) favour polar over monoclinic HfO2, at 6.25%, more than those with a low one (Al, Ga, In, Mg, Co and Ni): 42 of 42 pairs go the right way. This met our marks. The order within either group wasn't tested. Which way HfO2's phases move with more Y, Sr, Ba, Mg or Ce, against experiment: 5 of 6 go the right way. This met our marks. The wrong one is Mg's."], "members": [{"member": "F", "r²SCAN+rVV10": 26.2, "r²SCAN": 29.8, "PBEsol": 25.6, "LDA": 9.6, "HSE06": 31.6}, {"member": "Cl", "r²SCAN+rVV10": 30.9, "r²SCAN": 28.5, "PBEsol": 27.3, "LDA": 20.8, "HSE06": 29.1}, {"member": "H", "r²SCAN+rVV10": 18.3, "r²SCAN": 23.0, "PBEsol": 16.8, "LDA": -0.6, "HSE06": 23.9}], "agreement": {"margin": 2.0, "all methods": {"on_each_member's_sign": {"agree": 2, "disagree": 0, "too_close_to_tell": 1}, "on_each_pair's_order": {"agree": 2, "disagree": 1}}, "r²SCAN against r²SCAN+rVV10": {"on_each_member's_sign": {"agree": 3, "disagree": 0}, "on_each_pair's_order": {"agree": 2, "disagree": 0, "too_close_to_tell": 1}, "mean_difference": 1.97, "mean_absolute_difference_as_percent_of_the_mean_size": 14.2, "mean_absolute_difference_in_changes_between_members_as_percent_of_their_mean_size": 56.3}, "PBEsol against r²SCAN+rVV10": {"on_each_member's_sign": {"agree": 3, "disagree": 0}, "on_each_pair's_order": {"agree": 2, "disagree": 0, "too_close_to_tell": 1}, "mean_difference": -1.9, "mean_absolute_difference_as_percent_of_the_mean_size": 7.6, "mean_absolute_difference_in_changes_between_members_as_percent_of_their_mean_size": 23.8}, "LDA against r²SCAN+rVV10": {"on_each_member's_sign": {"agree": 2, "disagree": 0, "too_close_to_tell": 1}, "on_each_pair's_order": {"agree": 3, "disagree": 0}, "mean_difference": -15.2, "mean_absolute_difference_as_percent_of_the_mean_size": 60.5, "mean_absolute_difference_in_changes_between_members_as_percent_of_their_mean_size": 69.8}, "HSE06 against r²SCAN+rVV10": {"on_each_member's_sign": {"agree": 3, "disagree": 0}, "on_each_pair's_order": {"agree": 2, "disagree": 1}, "mean_difference": 3.07, "mean_absolute_difference_as_percent_of_the_mean_size": 17.0, "mean_absolute_difference_in_changes_between_members_as_percent_of_their_mean_size": 58.7}}}, {"quantity": "the polar phase's gap, in eV", "methods_and_checks": ["DFT, from structures that the learned potential PET-MAD proposed. Each semilocal functional has its own relaxations, and any other method is a single point on those of r²SCAN+rVV10. The gap counts a defect's level. The nearest checks against measurements follow. The HSE06 gap, against a film of Hf0.5Zr0.5O2: 6% too high on 1 value (mark 10%). This met our marks."], "members": [{"member": "F", "r²SCAN+rVV10": 4.43, "r²SCAN": 4.43, "PBEsol": 3.89, "LDA": 3.92, "HSE06": 5.54}, {"member": "Cl", "r²SCAN+rVV10": 4.29, "r²SCAN": 4.3, "PBEsol": 3.77, "LDA": 3.78, "HSE06": 5.39}, {"member": "H", "r²SCAN+rVV10": 4.35, "r²SCAN": 4.36, "PBEsol": 3.83, "LDA": 3.84, "HSE06": 5.45}], "agreement": {"margin": 0.03, "all methods": {"on_each_member's_sign": {"agree": 3, "disagree": 0}, "on_each_pair's_order": {"agree": 3, "disagree": 0}}, "r²SCAN against r²SCAN+rVV10": {"on_each_member's_sign": {"agree": 3, "disagree": 0}, "on_each_pair's_order": {"agree": 3, "disagree": 0}, "mean_difference": 0.00667, "mean_absolute_difference_as_percent_of_the_mean_size": 0.2, "mean_absolute_difference_in_changes_between_members_as_percent_of_their_mean_size": 7.1}, "PBEsol against r²SCAN+rVV10": {"on_each_member's_sign": {"agree": 3, "disagree": 0}, "on_each_pair's_order": {"agree": 3, "disagree": 0}, "mean_difference": -0.527, "mean_absolute_difference_as_percent_of_the_mean_size": 12.1, "mean_absolute_difference_in_changes_between_members_as_percent_of_their_mean_size": 14.3}, "LDA against r²SCAN+rVV10": {"on_each_member's_sign": {"agree": 3, "disagree": 0}, "on_each_pair's_order": {"agree": 3, "disagree": 0}, "mean_difference": -0.51, "mean_absolute_difference_as_percent_of_the_mean_size": 11.7, "mean_absolute_difference_in_changes_between_members_as_percent_of_their_mean_size": 0.0}, "HSE06 against r²SCAN+rVV10": {"on_each_member's_sign": {"agree": 3, "disagree": 0}, "on_each_pair's_order": {"agree": 3, "disagree": 0}, "mean_difference": 1.1, "mean_absolute_difference_as_percent_of_the_mean_size": 25.3, "mean_absolute_difference_in_changes_between_members_as_percent_of_their_mean_size": 7.1}}}, {"quantity": "the barrier to uniform reversal by the tetragonal structure, in meV per formula unit", "methods_and_checks": ["DFT, from structures that the learned potential PET-MAD proposed. Each semilocal functional has its own relaxations, and any other method is a single point on those of r²SCAN+rVV10. A barrier is its top over the starting state, so it leaves out the larger climb from any lower structure on the way. Barriers have no measured values. The nearest checks against measurements follow, for r²SCAN+rVV10. The steepest slope of a uniform reversal's energy against its polarisation, on the route where it's least, against the coercive fields along c of (111) HfO2 films with Ce, Y or Zr: 7.7 times as large on 5 values (mark 50%). This missed our marks. Films switch by nuclei and moving walls."], "members": [{"member": "F", "r²SCAN+rVV10": 43.2, "r²SCAN": 42.1, "PBEsol": 41.9, "LDA": 38.9, "HSE06": 42.0}, {"member": "Cl", "r²SCAN+rVV10": 68.2, "r²SCAN": 65.0, "PBEsol": 63.0, "LDA": 57.8, "HSE06": 65.4}, {"member": "H", "r²SCAN+rVV10": 41.1, "r²SCAN": 40.2, "PBEsol": 39.9, "LDA": 37.5, "HSE06": 39.9}], "agreement": {"margin": 2.0, "all methods": {"on_each_member's_sign": {"agree": 3, "disagree": 0}, "on_each_pair's_order": {"agree": 2, "disagree": 0, "too_close_to_tell": 1}}, "r²SCAN against r²SCAN+rVV10": {"on_each_member's_sign": {"agree": 3, "disagree": 0}, "on_each_pair's_order": {"agree": 2, "disagree": 0, "too_close_to_tell": 1}, "mean_difference": -1.73, "mean_absolute_difference_as_percent_of_the_mean_size": 3.4, "mean_absolute_difference_in_changes_between_members_as_percent_of_their_mean_size": 8.5}, "PBEsol against r²SCAN+rVV10": {"on_each_member's_sign": {"agree": 3, "disagree": 0}, "on_each_pair's_order": {"agree": 2, "disagree": 0, "too_close_to_tell": 1}, "mean_difference": -2.57, "mean_absolute_difference_as_percent_of_the_mean_size": 5.0, "mean_absolute_difference_in_changes_between_members_as_percent_of_their_mean_size": 14.8}, "LDA against r²SCAN+rVV10": {"on_each_member's_sign": {"agree": 3, "disagree": 0}, "on_each_pair's_order": {"agree": 2, "disagree": 0, "too_close_to_tell": 1}, "mean_difference": -6.1, "mean_absolute_difference_as_percent_of_the_mean_size": 12.0, "mean_absolute_difference_in_changes_between_members_as_percent_of_their_mean_size": 25.1}, "HSE06 against r²SCAN+rVV10": {"on_each_member's_sign": {"agree": 3, "disagree": 0}, "on_each_pair's_order": {"agree": 3, "disagree": 0}, "mean_difference": -1.73, "mean_absolute_difference_as_percent_of_the_mean_size": 3.4, "mean_absolute_difference_in_changes_between_members_as_percent_of_their_mean_size": 5.9}}}, {"quantity": "the barrier to uniform reversal across the cation planes, in meV per formula unit", "methods_and_checks": ["DFT, from structures that the learned potential PET-MAD proposed. Each semilocal functional has its own relaxations, and any other method is a single point on those of r²SCAN+rVV10. A barrier is its top over the starting state, so it leaves out the larger climb from any lower structure on the way. Barriers have no measured values. The nearest checks against measurements follow, for r²SCAN+rVV10. The steepest slope of a uniform reversal's energy against its polarisation, on the route where it's least, against the coercive fields along c of (111) HfO2 films with Ce, Y or Zr: 7.7 times as large on 5 values (mark 50%). This missed our marks. Films switch by nuclei and moving walls."], "members": [{"member": "F", "r²SCAN+rVV10": 126.0, "r²SCAN": 137.9, "PBEsol": 131.6, "LDA": 129.8, "HSE06": 158.0}, {"member": "Cl", "r²SCAN+rVV10": 106.3, "r²SCAN": 116.5, "PBEsol": 110.0, "LDA": 108.3, "HSE06": 134.1}, {"member": "H", "r²SCAN+rVV10": 125.4, "r²SCAN": 137.5, "PBEsol": 130.5, "LDA": 127.6, "HSE06": 157.7}], "agreement": {"margin": 2.0, "all methods": {"on_each_member's_sign": {"agree": 3, "disagree": 0}, "on_each_pair's_order": {"agree": 2, "disagree": 0, "too_close_to_tell": 1}}, "r²SCAN against r²SCAN+rVV10": {"on_each_member's_sign": {"agree": 3, "disagree": 0}, "on_each_pair's_order": {"agree": 2, "disagree": 0, "too_close_to_tell": 1}, "mean_difference": 11.4, "mean_absolute_difference_as_percent_of_the_mean_size": 9.6, "mean_absolute_difference_in_changes_between_members_as_percent_of_their_mean_size": 9.6}, "PBEsol against r²SCAN+rVV10": {"on_each_member's_sign": {"agree": 3, "disagree": 0}, "on_each_pair's_order": {"agree": 2, "disagree": 0, "too_close_to_tell": 1}, "mean_difference": 4.8, "mean_absolute_difference_as_percent_of_the_mean_size": 4.0, "mean_absolute_difference_in_changes_between_members_as_percent_of_their_mean_size": 9.6}, "LDA against r²SCAN+rVV10": {"on_each_member's_sign": {"agree": 3, "disagree": 0}, "on_each_pair's_order": {"agree": 2, "disagree": 0, "too_close_to_tell": 1}, "mean_difference": 2.67, "mean_absolute_difference_as_percent_of_the_mean_size": 2.2, "mean_absolute_difference_in_changes_between_members_as_percent_of_their_mean_size": 9.1}, "HSE06 against r²SCAN+rVV10": {"on_each_member's_sign": {"agree": 3, "disagree": 0}, "on_each_pair's_order": {"agree": 2, "disagree": 0, "too_close_to_tell": 1}, "mean_difference": 30.7, "mean_absolute_difference_as_percent_of_the_mean_size": 25.7, "mean_absolute_difference_in_changes_between_members_as_percent_of_their_mean_size": 22.8}}}, {"quantity": "the barrier on the lowest free path found, in meV per formula unit", "methods_and_checks": ["DFT, from structures that the learned potential PET-MAD proposed. Each semilocal functional has its own relaxations, and any other method is a single point on those of r²SCAN+rVV10. A barrier is its top over the starting state, so it leaves out the larger climb from any lower structure on the way. On a free path the rows of atoms needn't reverse in step, so its barrier depends on the cell's size. The main method is r²SCAN+rVV10. The other methods have only the saddle that is highest in the main one. Barriers have no measured values. The nearest checks against measurements follow, for r²SCAN+rVV10. The steepest slope of a uniform reversal's energy against its polarisation, on the route where it's least, against the coercive fields along c of (111) HfO2 films with Ce, Y or Zr: 7.7 times as large on 5 values (mark 50%). This missed our marks. Films switch by nuclei and moving walls."], "members": [{"member": "F", "note": "Its rows are in step at its top.", "r²SCAN+rVV10": 40.9, "r²SCAN": 40.2, "PBEsol": 39.5, "LDA": 35.9, "HSE06": 39.9}, {"member": "Cl", "r²SCAN+rVV10": 38.4, "r²SCAN": 42.8, "PBEsol": 39.1, "LDA": 38.2, "HSE06": 49.0}, {"member": "H", "note": "Its rows are in step at its top.", "r²SCAN+rVV10": 37.9, "r²SCAN": 37.2, "PBEsol": 36.4, "LDA": 33.6, "HSE06": 36.8}], "agreement": {"margin": 2.0, "all methods": {"on_each_member's_sign": {"agree": 3, "disagree": 0}, "on_each_pair's_order": {"agree": 1, "disagree": 1, "too_close_to_tell": 1}}, "r²SCAN against r²SCAN+rVV10": {"on_each_member's_sign": {"agree": 3, "disagree": 0}, "on_each_pair's_order": {"agree": 1, "disagree": 1, "too_close_to_tell": 1}, "mean_difference": 1.0, "mean_absolute_difference_as_percent_of_the_mean_size": 4.9, "mean_absolute_difference_in_changes_between_members_as_percent_of_their_mean_size": null}, "PBEsol against r²SCAN+rVV10": {"on_each_member's_sign": {"agree": 3, "disagree": 0}, "on_each_pair's_order": {"agree": 1, "disagree": 0, "too_close_to_tell": 2}, "mean_difference": -0.733, "mean_absolute_difference_as_percent_of_the_mean_size": 3.1, "mean_absolute_difference_in_changes_between_members_as_percent_of_their_mean_size": null}, "LDA against r²SCAN+rVV10": {"on_each_member's_sign": {"agree": 3, "disagree": 0}, "on_each_pair's_order": {"agree": 1, "disagree": 1, "too_close_to_tell": 1}, "mean_difference": -3.17, "mean_absolute_difference_as_percent_of_the_mean_size": 8.1, "mean_absolute_difference_in_changes_between_members_as_percent_of_their_mean_size": null}, "HSE06 against r²SCAN+rVV10": {"on_each_member's_sign": {"agree": 3, "disagree": 0}, "on_each_pair's_order": {"agree": 1, "disagree": 1, "too_close_to_tell": 1}, "mean_difference": 2.83, "mean_absolute_difference_as_percent_of_the_mean_size": 10.8, "mean_absolute_difference_in_changes_between_members_as_percent_of_their_mean_size": null}}}, {"quantity": "the polarisation that reverses by the tetragonal structure, in μC/cm²", "methods_and_checks": ["DFT, from structures that the learned potential PET-MAD proposed. Each semilocal functional has its own relaxations, and any other method is a single point on those of r²SCAN+rVV10. The nearest checks against measurements follow, for r²SCAN+rVV10. The polarisation by the tetragonal route, against spontaneous ones inferred from Y-doped HfO2 films: 12% off on 3 values (mark 20%). This met our marks. That polarisation, against √3 times the remanent one of (111) HfO2 films with Ce, Y or Zr: 2.1 times as large on 5 values (mark 20%); the changes are 46% off; 2 of 2 go the right way. This missed our marks. A remanent value counts only the part of a film that is polar and switches."], "members": [{"member": "F", "r²SCAN+rVV10": 49.7, "r²SCAN": 47.8, "PBEsol": 50.4, "LDA": 52.2}, {"member": "Cl", "r²SCAN+rVV10": 51.4, "r²SCAN": 49.1, "PBEsol": 52.0, "LDA": 54.4}, {"member": "H", "r²SCAN+rVV10": 49.2, "r²SCAN": 47.3, "PBEsol": 49.9, "LDA": 51.7}], "agreement": {"margin": 0.3, "all methods": {"on_each_member's_sign": {"agree": 3, "disagree": 0}, "on_each_pair's_order": {"agree": 3, "disagree": 0}}, "r²SCAN against r²SCAN+rVV10": {"on_each_member's_sign": {"agree": 3, "disagree": 0}, "on_each_pair's_order": {"agree": 3, "disagree": 0}, "mean_difference": -2.03, "mean_absolute_difference_as_percent_of_the_mean_size": 4.1, "mean_absolute_difference_in_changes_between_members_as_percent_of_their_mean_size": 18.2}, "PBEsol against r²SCAN+rVV10": {"on_each_member's_sign": {"agree": 3, "disagree": 0}, "on_each_pair's_order": {"agree": 3, "disagree": 0}, "mean_difference": 0.667, "mean_absolute_difference_as_percent_of_the_mean_size": 1.3, "mean_absolute_difference_in_changes_between_members_as_percent_of_their_mean_size": 4.5}, "LDA against r²SCAN+rVV10": {"on_each_member's_sign": {"agree": 3, "disagree": 0}, "on_each_pair's_order": {"agree": 3, "disagree": 0}, "mean_difference": 2.67, "mean_absolute_difference_as_percent_of_the_mean_size": 5.3, "mean_absolute_difference_in_changes_between_members_as_percent_of_their_mean_size": 22.7}}}, {"quantity": "the polarisation that reverses across the cation planes, in μC/cm²", "methods_and_checks": ["DFT, from structures that the learned potential PET-MAD proposed. Each semilocal functional has its own relaxations, and any other method is a single point on those of r²SCAN+rVV10. The nearest checks against measurements follow, for r²SCAN+rVV10. The polarisation by the tetragonal route, against spontaneous ones inferred from Y-doped HfO2 films: 12% off on 3 values (mark 20%). This met our marks. That polarisation, against √3 times the remanent one of (111) HfO2 films with Ce, Y or Zr: 2.1 times as large on 5 values (mark 20%); the changes are 46% off; 2 of 2 go the right way. This missed our marks. A remanent value counts only the part of a film that is polar and switches."], "members": [{"member": "F", "r²SCAN+rVV10": 64.6, "r²SCAN": 65.9, "PBEsol": 64.5, "LDA": 64.4}, {"member": "Cl", "r²SCAN+rVV10": 62.1, "r²SCAN": 63.7, "PBEsol": 62.1, "LDA": 61.8}, {"member": "H", "r²SCAN+rVV10": 65.6, "r²SCAN": 66.9, "PBEsol": 65.5, "LDA": 65.5}], "agreement": {"margin": 0.3, "all methods": {"on_each_member's_sign": {"agree": 3, "disagree": 0}, "on_each_pair's_order": {"agree": 3, "disagree": 0}}, "r²SCAN against r²SCAN+rVV10": {"on_each_member's_sign": {"agree": 3, "disagree": 0}, "on_each_pair's_order": {"agree": 3, "disagree": 0}, "mean_difference": 1.4, "mean_absolute_difference_as_percent_of_the_mean_size": 2.2, "mean_absolute_difference_in_changes_between_members_as_percent_of_their_mean_size": 8.6}, "PBEsol against r²SCAN+rVV10": {"on_each_member's_sign": {"agree": 3, "disagree": 0}, "on_each_pair's_order": {"agree": 3, "disagree": 0}, "mean_difference": -0.0667, "mean_absolute_difference_as_percent_of_the_mean_size": 0.1, "mean_absolute_difference_in_changes_between_members_as_percent_of_their_mean_size": 2.9}, "LDA against r²SCAN+rVV10": {"on_each_member's_sign": {"agree": 3, "disagree": 0}, "on_each_pair's_order": {"agree": 3, "disagree": 0}, "mean_difference": -0.2, "mean_absolute_difference_as_percent_of_the_mean_size": 0.3, "mean_absolute_difference_in_changes_between_members_as_percent_of_their_mean_size": 5.7}}}]}